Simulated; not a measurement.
{"formula": "ZrTi2N", "space_group": "Cmmm", "property": "vacancy", "of": {"defect": "Ti vacancy", "charge": 0}, "method": {"name": "r²SCAN supercell, relaxed in a fixed cell", "program": "dft", "known_error": "In 25 pure metals the vacancy's energy was 0.3 eV from the measured one on average and up to 1.1 eV off; no alloy or metallic compound was checked, and of magnetic compounds only two oxides, whose O vacancies were 0.3 and 0.9 eV too high."}, "notes": ["It is in a supercell of 48 atoms that repeats every 9.3 Å.", "In the compound the chemical potential of Ti is at most its element's, and wherever it is lower, the vacancy costs less by as much."], "values": {"formation_energy_with_its_atom_put_in_its_element_eV": 3.9, "the_same_with_no_atom_moved_eV": 4.25, "element_as": "ω-Ti (space group P6/mmm, lower in r²SCAN than its usual form)", "change_of_net_moment_muB": 0.0}, "structure": {"cell": {"a": 4.665, "b": 8.489, "c": 3.058}, "sites": [["Zr", "2a", 0, 0, 0], ["Ti", "4j", 0, 0.3394, 0.5], ["N", "2b", 0.5, 0, 0]], "relaxed_in": "r²SCAN", "starting_structure": "a calculated one, made by putting other elements into a structure from the Materials Project or the Crystallography Open Database and relaxing it with the learned potential PET-OMat"}, "ground_state": {"method": "r²SCAN", "program": "dft", "energy_above_hull_meV_per_atom": 0, "magnetic_order": "none"}, "notes_on_the_results": {"notes": ["Relaxing moves the nearest atoms: 2 N by 0.13 Å outwards.", "A learned potential (PET-OMat) gave DFT its first guess, and found no other low minimum by pushing the atoms around this vacancy."]}, "run_times": {"this_property": ["The learned potential PET-OMat, relaxations of a supercell with a vacancy (47 atoms, 1 defect position): 35 s on 16 vCPUs (AMD EPYC).", "r²SCAN relaxation in a fixed cell, 2 runs (3×3×3 k-mesh): 26 s (48 atoms, 4 steps) and 37 s (47 atoms, 7 steps) on 16 vCPUs (AMD EPYC).", "r²SCAN single point, 4 runs (47 atoms): from 16 s (3×3×3 k-mesh) to 71 s (240 k-points) on 16 vCPUs (AMD EPYC), summing to 3.3 min.", "r²SCAN single point, 2 runs (4 atoms): 6 s (324 k-points) and 15 s (2,880 k-points) on 4 vCPUs (AMD EPYC).", "Together these used 81 vCPU-minutes.", "Its runs, timed or not, include those on the perfect crystal, but not any shared ones behind its element's energy."]}}